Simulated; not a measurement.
{"fragment": "chd", "formula": "C6H8", "abbreviations": {"chd": "1,3-cyclohexadiene, C6H8"}, "face": "Co(0001)", "about": "Part of a network of reactions for the thermal atomic layer deposition of Co on itself. The slab was cut from the crystal at rev-vdW-DF2's lattice (a = 2.478, c = 4.003 Å), and is 6.0 Å thick, with its lowest 50% of atoms held. It's a magnet in rev-vdW-DF2, with up to 1.7 μB on an atom, and the learned potentials that proposed its structures take no spin. In rev-vdW-DF2's tests of this slab with Cl, CO and an adatom, a finer k-mesh than the energies' moved an energy of adsorption by up to 0.02 eV (1.2%), a wider cell (where the site was the same) by 0.01 eV (0.7%), and more held layers by 0.02 eV (0.9%), where the percentages are of those energies' mean size. r²SCAN+rVV10 makes the clean slab a stronger magnet than rev-vdW-DF2 does (1.80 μB an atom against 1.67), and can stand apart on it: counted from CH₄ and H₂, it puts a C atom 0.67 eV higher, against at most 0.13 on the pure metals without spin.", "method": "Plane-wave PAW DFT. rev-vdW-DF2 made the structures and vibrations, from starts that learned potentials proposed, and r²SCAN+rVV10, optB88-vdW and RPBE are single points on those structures. optB88-vdW is close kin to rev-vdW-DF2, so their agreement shows little, and RPBE has no dispersion, so it binds large fragments too weakly. A star marks what is adsorbed. Each fragment is alone in its cell on a clean face, where a film that grows is crowded and rough. Energies are electronic, with no zero-point energy unless they say so. The slab is Co64, with its lowest 32 atoms held, in a cell of 0.85 nm² by 22.5 Å, with a dipole correction. Its k-mesh is 2×2 shifted for structures and 3×3 shifted for energies, which are extrapolated from a Gaussian smearing of 0.2 eV. Each energy had a search for lower electronic states. rev-vdW-DF2's also tested for a magnet, and the other methods have spin only where it found one. Free molecules and solids were relaxed in rev-vdW-DF2 too, in cells and meshes of their own, and each method has one cutoff for them and the slab. Atoms count as bonded within 1.22 times the sum of their covalent radii plus 0.1 Å, and hollows of different stacking aren't told apart. Wavenumbers are with the slab held still, so by the reduced mass the stretch of a bond to one of its atoms is too low, by up to about half where that atom is much the lighter.", "search": "The learned potential PET-MAD relaxed 112 starts, which were made by docking it at random sites. It then tried 96 changes to the lowest. Another learned potential relaxed 144 more starts. DFT relaxed 5 of the proposed structures.", "known_errors": ["Against 9 binding energies of H, O and small molecules on Ru, Rh and Ir, derived from measurements, the mean absolute error was 0.33 eV (29% of the mean size) in rev-vdW-DF2, 0.49 (43%) in r²SCAN+rVV10, 0.33 (29%) in optB88-vdW and 0.29 (25%) in RPBE. In rev-vdW-DF2, all of them were too strong. RPBE's error is mostly that of NH₃ and two alkanes, which it binds too weakly or not at all. In rev-vdW-DF2, 7 differences between them of over 0.2 eV (0.61 on average) were 25% off, and 100% had the right sign. So rev-vdW-DF2 missed our pass mark (0.2 eV and 25%, with differences under 50% off and 85% right in sign). Trends between faces are barely tested. No measured case had a halogen, a precursor or a large ligand, or was on Mo or a compound.", "A random 75 early fragments were searched again, about three times as hard and from another seed. In rev-vdW-DF2 that found a state over 0.1 eV lower (3% of a mean formation energy) in 6 of them, by at most 0.8 eV. The larger ones among them had had about 50 to 65 starts on PET-MAD, where later ones have 112."], "first_starts_that_became_something_else_on_PET-MAD": {"cyclo[CH2CHCHCHCHCH]* + H*": 40, "cyclo[CCHCH2CH2CHCH]* + H*": 10, "cyclo[CCH2CH2CHCHCH]* + H*": 6, "cyclo[CH(CH)CH2CH2CHCH]*": 3, "others": 9}, "adsorption_energy_eV": {"reaction": "chd(g) → chd*", "rev-vdW-DF2": -1.77, "r²SCAN+rVV10": -1.9, "optB88-vdW": -1.6, "RPBE": 0.02, "range": "1.92 eV, 145% of their mean size (0.30 eV without RPBE)", "signs": "too near zero to tell"}, "formation_energy_eV": {"reaction": "6 CH4(g) → chd* + 8 H2(g)", "rev-vdW-DF2": 4.78, "r²SCAN+rVV10": 5.5, "optB88-vdW": 4.9, "RPBE": 7.28, "range": "2.50 eV, 45% of their mean size (0.72 eV without RPBE)", "signs": "agree"}, "desorption": {"about": "Whole, by detailed balance with an ideal gas, assuming that every collision sticks with no barrier, on 15 sites a nm². It may react sooner. The adsorbate's atoms vibrate harmonically on a rigid slab, with imaginary modes and those under 50 cm⁻¹ raised to that, which understates the entropy of what is loosely bound.", "°C": [200, 300, 400], "rev-vdW-DF2_zero_point_change_on_adsorbing_eV": -0.05, "free_energy_of_adsorption_at_10_Pa_eV": {"rev-vdW-DF2": [-0.47, -0.19, 0.09], "r²SCAN+rVV10": [-0.59, -0.32, -0.04], "optB88-vdW": [-0.3, -0.02, 0.25]}, "log10_rate_constant_per_s": {"rev-vdW-DF2": [-1.0, 2.3, 4.5], "r²SCAN+rVV10": [-2.4, 1.1, 3.6], "optB88-vdW": [0.8, 3.7, 5.8], "range": [3.2, 2.6, 2.2]}, "unbound_at_this_structure_or_too_weakly_bound_for_a_rate_in": ["RPBE"]}, "in_rev-vdW-DF2": {"bonded": "C to 1 Co (×3); C to 2 Co; H to 1 Co", "bonds_to_the_slab_Å": {"C1–Co(s)": [2.0], "C3–Co(s)": [2.22, 2.27], "C5–Co(s)": [2.03], "H11–Co(s)": [1.83], "C13–Co(s)": [2.16]}, "own_bonds_Å": {"C1–C3": 1.46, "C3–C5": 1.44, "C5–C7": 1.51, "C7–C10": 1.53, "C10–H11": 1.14, "C1–C13": 1.43, "C10–C13": 1.52}, "bader_charge_e": -0.43, "bader_charges_e": {"C1": -0.13, "C3": -0.2, "C5": -0.12, "C7": 0.06, "C10": 0.0, "C13": -0.17}, "work_function_eV": {"clean": 5.21, "with_it": 4.01}, "d_band_centre_of_the_bonded_atoms_when_clean_eV": -1.39, "moment_of_the_cell_μB": {"clean": 106.89, "with_it": 105.24}, "largest_move_of_a_slab_atom_Å": 0.14, "wavenumbers_cm-1": "76 86 101 199 220 274 332 407 506 514 564 703 758 782 814 840 859 891 930 979 990 1037 1080 1120 1132 1187 1227 1264 1305 1336 1353 1372 1417 1499 2415 2759 2871 2926 2956 2982 3000 3025", "poses_and_their_eV_above_it_on_the_structures_mesh": [["C to 1 Co (×3); C to 2 Co; H to 1 Co", 0.0], ["C to 2 Co; C to 1 Co (×3); H to 1 Co", 0.03], ["C to 2 Co; C to 1 Co (×3); H to 1 Co", 0.05], ["C to 2 Co (×4)", 0.24]], "structure_Å": "C1 0.00 0.00 2.05; H2 -0.80 -0.67 2.39; C3 1.34 -0.54 1.87; H4 1.45 -1.65 2.01; C5 2.49 0.28 2.15; H6 3.40 -0.26 2.43; C7 2.22 1.53 2.97; H8 3.10 2.19 2.97; H9 2.06 1.21 4.02; C10 0.99 2.30 2.50; H11 1.33 3.10 1.75; H12 0.62 2.96 3.30; C13 -0.17 1.42 2.04; H14 -1.16 1.78 2.34; Co(s) -0.12 0.45 0.11; Co(s) 2.44 0.38 0.12; Co(s) 1.18 -1.75 0.02; Co(s) 1.17 2.60 0.00"}, "run_times": ["a search for a fragment's poses with the learned potential PET-MAD (78 atoms): 1,033 s on 16 vCPUs (Intel Xeon).", "relaxations with a learned potential, and not DFT (78 atoms): 19 s on one shared H100.", "rev-vdW-DF2 relaxation of a slab, 6 runs (64 to 78 atoms): 82 to 715 s each on 16 vCPUs (AMD EPYC, Intel Xeon).", "rev-vdW-DF2 single point on a slab, with a search for lower electronic states, 3 runs (64 to 78 atoms): 138 to 294 s each on 16 vCPUs (AMD EPYC, Intel Xeon).", "r²SCAN+rVV10 single point on a slab, with a search for lower electronic states, 2 runs (64 to 78 atoms): 241 to 378 s each on 16 vCPUs (AMD EPYC, Intel Xeon).", "optB88-vdW single point on a slab, with a search for lower electronic states, 2 runs (64 to 78 atoms): 108 to 277 s each on 16 vCPUs (AMD EPYC, Intel Xeon).", "RPBE single point on a slab, with a search for lower electronic states, 2 runs (64 to 78 atoms): 124 to 293 s each on 16 vCPUs (AMD EPYC, Intel Xeon).", "rev-vdW-DF2 force constants of an adsorbate by finite differences in the DFT code, 3 runs (78 atoms): 538 to 1,711 s each on 16 vCPUs (AMD EPYC, Intel Xeon)."]}